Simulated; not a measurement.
{"formula": "LiAgSn2S4", "space_group": "Fmm2", "property": "relaxed structure and formation energy", "method": {"name": "r²SCAN", "program": "dft", "known_error": "On compounds other than oxides and halides in our tests, it missed measured formation enthalpies by 0.06 eV per atom and volumes by 1.6% on average. Its competing phases and elements may have used any of our builds. Put on one zero, their energies agreed within 0.13 meV per atom in nine of ten, but about one magnetic run in fifty ended in another state."}, "notes": ["A learned potential took the relaxation's first steps, and DFT finished it. No distortion of lower symmetry was looked for, except any that an order of spins or orbitals brings, so the crystal may be unstable against one.", "The values with spin–orbit coupling rest on a further run, with no atom moved. All the others leave it out.", "The hull is built from a list of measured and predicted phases of these elements, in the same method. Most of those were relaxed by a learned potential and then loosely by DFT, which in a few left the potential's cell as it was.", "In our tests the cohesive energies of 22 transition metals missed by 0.4 eV per atom on average, and a compound carries its elements' errors in proportion.", "The states at the Fermi level are averaged over about 0.1 eV.", "A label such as S1 counts that element's sites, in the structure's order.", "The formation energy is relative to bcc Li, fcc Ag, grey Sn and orthorhombic S₈.", "Our list of phases has no other structure of this formula, so none was compared."], "structure": {"cell": {"a": 7.787, "b": 9.576, "c": 10.074}, "sites": [["Li", "4a", 0, 0, 0], ["Ag", "4a", 0, 0, 0.4925], ["Sn", "8b", 0.25, 0.25, 0.2377], ["S", "8c", 0, 0.2454, 0.9003], ["S", "8d", 0.242, 0, 0.1539]], "relaxed_in": "r²SCAN", "before_relaxation": {"source": "a calculated one from the Alexandria database", "space_group": "Fmm2", "cell": {"a": 7.858, "b": 9.545, "c": 10.402}, "sites": [["Li", "4a", 0, 0, 0], ["Ag", "4a", 0, 0, 0.4976], ["Sn", "8b", 0.25, 0.25, 0.2388], ["S", "8c", 0, 0.2458, 0.898], ["S", "8d", 0.241, 0, 0.1514]]}}, "values": {"formation_energy_eV_per_atom": -0.566, "energy_above_hull_meV_per_atom": 75, "cohesive_energy_eV_per_atom": 3.41, "band_gap_eV": 0.0, "states_at_fermi_level_per_eV_per_atom": 0.11, "unenhanced_sommerfeld_coefficient_mJ_per_K2_per_mol_of_atoms": 0.27, "density_g_per_cm3": 4.25, "volume_Å3_per_atom": 23.47, "magnetic_order": "none", "formation_energy_with_spin_orbit_eV_per_atom": -0.561, "band_gap_with_spin_orbit_eV": 0.0, "states_at_fermi_level_with_spin_orbit_per_eV_per_atom": 0.11, "dimensions_of_bonding": 3, "is_polar": true, "nearest_neighbours_Å": {"Li–S": 2.44, "Sn–S": 2.54, "Ag–S": 2.59}, "neighbours": {"Li": "4 S (2 at 2.44 and 2 at 2.56 Å) [LiS₄, with angles of 101, 104 and 134°]", "Ag": "4 S (2 at 2.59 and 2 at 2.61 Å) [AgS₄, with angles of 102, 103 and 138°]", "Sn": "4 S at 2.54 Å [SnS₄, with angles of 100, 102, 103 and 141°]", "S1": "2 Sn at 2.54 Å, 1 Li at 2.56 Å and 1 Ag at 2.61 Å", "S2": "1 Li at 2.44 Å, 2 Sn at 2.54 Å and 1 Ag at 2.59 Å"}, "shortest_distances_of_other_pairs_Å": {"Sn–Sn": 3.89, "Li–Ag": 3.89, "Li–Sn": 3.91, "Ag–Sn": 3.95}, "lowest_mixture_of_other_formulas": [{"formula": "Li2SnS3", "space_group": "Cc", "share_of_atoms": 0.375, "formation_energy_eV_per_atom": -1.052, "structure_is_by_analogy": true}, {"formula": "Sn2S3", "space_group": "Pnma", "share_of_atoms": 0.312, "formation_energy_eV_per_atom": -0.491, "structure_is_from": "the Materials Project"}, {"formula": "SnS2", "space_group": "P-3m1", "share_of_atoms": 0.188, "formation_energy_eV_per_atom": -0.492, "structure_is_from": "the Materials Project"}, {"formula": "Ag", "share_of_atoms": 0.125}], "energy_above_that_mixture_meV_per_atom": 75}, "notes_on_the_results": {"notes": ["Through its 4 S, Li shares corners with 4 Ag and 8 Sn. Through its 4 S, Ag shares corners with 4 Li and 8 Sn. Through its 4 S, Sn shares corners with 4 Li, 4 Ag and 4 Sn (Sn–S–Sn 100 to 141°).", "The Li₂SnS₃ in the mixture lies 8 meV per atom below a measured form, which is in space group C2/c (COD 4002128).", "No lower state came from starting with parallel spins.", "Its electrons could fill whole bands, but these overlap the next by at least 0.76 eV.", "With spin–orbit coupling it has no gap, as the last band that the electrons could fill and the next overlap by at least 0.73 eV. Without it there is none, as they overlap by at least 0.76 eV. The two overlaps come from different k-points, so a change in them needn't all be the coupling's."]}, "run_times": {"relaxation_and_ground_state": ["The learned potential PET-MAD, first guess at the structure, which DFT may not use (8 atoms): 11 s on 4 vCPUs (AMD EPYC).", "r²SCAN single point, 5 runs (8 atoms): from 20 s (192 k-points, light settings) to 37 s (192 k-points, spin-polarised, light settings) on 4 vCPUs (Intel Xeon), summing to 2.5 min.", "r²SCAN relaxation (8 atoms, 6×6×6 k-mesh, 8 steps): 11 s on 16 vCPUs (AMD EPYC).", "r²SCAN single point with band energies, 2 runs (8 atoms, 256 k-points): 8 s (bands at 239 k-points) and 30 s (bands at 630 k-points) on 16 vCPUs.", "r²SCAN single point with band energies, 2 runs (8 atoms, 256 k-points): 24 s (bands at 22 k-points) and 25 s (bands at 26 k-points) on 4 vCPUs (Intel Xeon).", "r²SCAN single point with density of states (8 atoms, 105 k-points, 840-point k-mesh for the density of states): 29 s on 4 vCPUs (Intel Xeon).", "r²SCAN+SOC single point with density of states (8 atoms, 105 k-points, 840-point k-mesh for the density of states): 28 s on 16 vCPUs (Intel Xeon).", "r²SCAN+SOC single point with band energies (8 atoms, 105 k-points, bands at 13 k-points): 9 s on 16 vCPUs (Intel Xeon).", "Together these used 39 vCPU-minutes."]}}